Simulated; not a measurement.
{"formula": "Mg3Ta2O8", "space_group": "C2/c", "property": "band gap under pressure", "method": {"name": "r²SCAN, from cells of slightly less and more volume with the shape and atoms relaxed, at 0 K", "program": "dft", "known_error": "In our tests of r²SCAN on nine mostly stiff crystals without moments, the gap's dE/d ln V was on average 1.0 eV from the measured one and its dE/dP 7 meV per GPa, though a soft crystal's error per GPa can be many times that."}, "notes": ["The slopes leave out spin–orbit coupling, which can change them.", "The remaining notes are on the crystal's structure and ground state.", "In a wide-gap oxide of Ti, V, Nb, Ta, Mo or W, the gap in r²SCAN is typically 0 to 15% below the measured edge of absorption, by our tests."], "caution": "Some of these results are doubtful; see the notes after them.", "structure": {"cell": {"a": 8.895, "b": 8.407, "c": 9.479, "beta": 115.39}, "sites": [["Mg", "4e", 0, 0.2439, 0.25], ["Mg", "8f", 0.1576, 0.4708, 0.9941], ["Ta", "8f", 0.0821, 0.1421, 0.6271], ["O", "8f", 0.0358, 0.1002, 0.105], ["O", "8f", 0.0579, 0.3624, 0.582], ["O", "8f", 0.1488, 0.1423, 0.8548], ["O", "8f", 0.1966, 0.383, 0.3506]], "relaxed_in": "r²SCAN", "starting_structure": "a guess, made by putting other elements into another crystal's structure, and relaxing or resizing it with learned potentials"}, "values": {"gap_slope_with_pressure_meV_per_GPa": null, "gap_slope_with_log_volume_eV": null, "least_direct_gap_slope_with_log_volume_eV": null, "hydrostatic_bulk_modulus_GPa": 106}, "ground_state": {"method": "r²SCAN", "program": "dft", "energy_above_hull_meV_per_atom": 57, "band_gap_eV": 5.11, "band_gap_with_spin_orbit_eV": 5.08, "magnetic_order": "none"}, "notes_on_the_results": {"notes": ["With 2% less and more volume (steps of 0.02 in ln V), and the shape and atoms relaxed, the pressure changes by +2.08 and −2.17 GPa, which is a bulk modulus of 106 GPa. Each 1% of volume changes a by 0.12%, b by 0.43% and c by 0.37%, and the angles too.", "The r²SCAN gap changes by +57 meV when squeezed and by −67 meV when stretched. Those make no single slope. The squeezed side alone gives a dE/d ln V of −2.87 eV and the stretched side −3.37, and neither counts as a result.", "The least direct gap changes by +28 meV when squeezed and by −41 meV when stretched. Those make no single slope. The squeezed side alone gives a dE/d ln V of −1.40 eV and the stretched side −2.05, and neither counts as a result.", "The remaining notes are on the crystal's structure and ground state.", "Learned potentials relaxed some other structures of this formula and put them higher, and DFT didn't calculate them, so one may still be lower."]}, "run_times": {"this_property": ["r²SCAN relaxation in a fixed cell, 9 runs (26 atoms, 144 k-points): from 23 s (3 steps) to 58 s (6 steps) on 16 vCPUs (AMD EPYC), summing to 5.1 min.", "r²SCAN single point with band energies, 3 runs (26 atoms, 32 k-points): from 11 s (bands at 62 k-points) to 13 s (bands at 61 k-points) on 16 vCPUs (AMD EPYC), summing to 35 s.", "Together these used 91 vCPU-minutes."]}}